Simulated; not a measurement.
{"formula": "Lu3Mg2MnS8", "space_group": "R-3m", "property": "electric field gradients and quadrupole couplings", "method": {"name": "r²SCAN", "program": "dft", "known_error": "In our tests on 74 crystals, none a known magnet or with a U, 83 quadrupole couplings lay typically 10% from the measured ones, but small ones can be far off, and in four salts with nearly degenerate d orbitals Fe's Mössbauer splittings were mostly 1.6 to 3 times too large."}, "notes": ["The gradients are for atoms at rest. Vzz is the tensor's principal value of largest size. A coupling is the size of eQVzz/h, for the isotope's tabulated quadrupole moment Q (Stone, IAEA, INDC(NDS)-0833, 2021). A site's number counts its element's sites in the structure's order.", "Spin–orbit coupling is left out, which can move the gradients at and beside Lu. In our tests it moved some heavy elements' by next to nothing, and Bi's in Bi₂Se₃ by over half.", "The gradients are those of the magnetic state, whose order, uneven filling of the orbitals or slight distortion can give a site a gradient or an asymmetry that the structure's symmetry forbids. Where it makes a site's atoms differ, the largest is given. An NQR line leaves out the hyperfine field of that order, which would split it.", "The remaining notes are on the crystal's structure and ground state.", "Without a U, r²SCAN can turn an insulating sulfide or selenide with moments into a metal, as r²SCAN did GaV₄S₈ in our tests, though most such metals had no gap in HSE06 either.", "r²SCAN can give a metal moments that are too large, or that the real one lacks, and can choose the wrong order."], "caution": "Some of these results are doubtful; see the notes after them.", "structure": {"cell": {"a": 7.673, "c": 18.514}, "sites": [["Lu", "9d", 0.5, 0, 0.5], ["Mg", "6c", 0, 0, 0.375], ["Mn", "3a", 0, 0, 0], ["S", "6c", 0, 0, 0.2444], ["S", "18h", 0.1546, 0.8454, 0.0804]], "relaxed_in": "r²SCAN", "starting_structure": "a calculated one from the Materials Project"}, "values": {"sites": {"Lu": {"Vzz_1e21_V_per_m2": 3.88, "asymmetry": 0.36, "isotope": "175Lu", "quadrupole_coupling_size_MHz": 327, "highest_NQR_line_MHz": 69.2}, "Mg": {"Vzz_1e21_V_per_m2": 0.02}, "Mn": {"Vzz_1e21_V_per_m2": 0.57, "asymmetry": 0.0, "Vzz_axis": "along c", "isotope": "55Mn", "quadrupole_coupling_size_MHz": 4.54, "highest_NQR_line_MHz": 1.36}, "S1": {"Vzz_1e21_V_per_m2": 2.05, "asymmetry": 0.0, "isotope": "33S", "quadrupole_coupling_size_MHz": 3.44, "highest_NQR_line_MHz": 1.72}, "S2": {"Vzz_1e21_V_per_m2": 6.82, "asymmetry": 0.43, "isotope": "33S", "quadrupole_coupling_size_MHz": 11.4, "highest_NQR_line_MHz": 5.9}}}, "ground_state": {"method": "r²SCAN", "program": "dft", "energy_above_hull_meV_per_atom": 50, "magnetic_order": "ferromagnetic"}, "notes_on_the_results": {"notes": ["By Löwdin's projections, Mn's d orbitals hold 5.27 electrons, and dxy + dx²−y² − (dxz + dyz)/2 − dz² is 0.00, with z along the axis of Vzz. These counts move charge from anions to cations, so they compare only between sites with like neighbours, and to about 0.03 electron. A positive imbalance makes Vzz more positive, but uneven p orbitals, which aren't counted, often outweigh it.", "At Lu, Mg, S1 and S2, a coarser mesh of k-points may change the gradient by up to a quarter, or by 0.04 × 10²¹ V/m² where it is small.", "At Mg the asymmetry comes out as 0.00, and 25Mg's coupling and highest NQR line as 0.101 and 0.03 MHz. Only Vzz is given as a value, and it shows only that the gradient is near zero, since in a metal so small a one may be mostly the k-mesh's noise.", "The remaining notes are on the crystal's structure and ground state.", "The Mn ions lie on a symmetry axis and, by a rough count from the net moment, may have their d level partly filled. Uniform strains that split it led to no clearly lower state, but no run started from a Jahn–Teller distortion that alternates from ion to ion. So r²SCAN could have missed a gap that needs such a distortion, or an order of the orbitals or charges."]}, "run_times": {"this_property": ["r²SCAN single point with electric field gradients, 2 runs (14 atoms, spin-polarised): 37 s (7×7×7 k-mesh) and 41 s (676 k-points) on 16 vCPUs (Intel Xeon).", "r²SCAN single point (14 atoms, 8×8×8 k-mesh, spin-polarised): 77 s on 16 vCPUs (Intel Xeon).", "Together these used 41 vCPU-minutes."]}}